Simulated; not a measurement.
{"formula": "AlTi4Se4S4", "space_group": "F-43m", "property": "relaxed structure and formation energy", "method": {"name": "r²SCAN", "program": "dft", "known_error": "On compounds other than oxides and halides in our tests, it missed measured formation enthalpies by 0.06 eV per atom and volumes by 1.6% on average. Its competing phases and elements may have used any of our builds. Put on one zero, their energies agreed within 0.13 meV per atom in nine of ten, but about one magnetic run in fifty ended in another state."}, "notes": ["A learned potential took the relaxation's first steps, and DFT finished it. No distortion of lower symmetry was looked for, except any that an order of spins or orbitals brings, so the crystal may be unstable against one.", "The hull is built from a list of measured and predicted phases of these elements, in the same method. Most of those were relaxed by a learned potential and then loosely by DFT, which in a few left the potential's cell as it was.", "In our tests the cohesive energies of 22 transition metals missed by 0.4 eV per atom on average, and a compound carries its elements' errors in proportion.", "Our list of phases has no other structure of this formula, so none was compared.", "Its gap is called direct or indirect in the zone of the magnetic cell, which is twice as large as the crystal's primitive cell and folds its bands.", "r²SCAN can choose the wrong magnetic order, or give one to a crystal that really has none."], "caution": "Some of these results are doubtful; see the notes after them.", "structure": {"cell": {"a": 10.361}, "sites": [["Al", "4a", 0, 0, 0], ["Ti", "16e", 0.3924, 0.3924, 0.3924], ["Se", "16e", 0.1329, 0.1329, 0.1329], ["S", "16e", 0.6208, 0.6208, 0.6208]], "relaxed_in": "r²SCAN", "before_relaxation": {"source": "a calculated one, made by putting other elements into a structure from the Materials Project or the Crystallography Open Database and relaxing it with the learned potential PET-OMat", "space_group": "F-43m", "cell": {"a": 10.39}, "sites": [["Al", "4a", 0, 0, 0], ["Ti", "16e", 0.3938, 0.3938, 0.3938], ["Se", "16e", 0.1338, 0.1338, 0.1338], ["S", "16e", 0.6218, 0.6218, 0.6218]]}}, "values": {"formation_energy_eV_per_atom": -1.411, "energy_above_hull_meV_per_atom": 12, "cohesive_energy_eV_per_atom": 4.82, "band_gap_eV": 0.11, "gap_is_direct": false, "least_direct_gap_eV": 0.28, "density_g_per_cm3": 3.96, "volume_Å3_per_atom": 21.39, "magnetic_order": "antiferromagnetic", "kind_of_order_is_decided_in_this_method": true, "net_moment_μB_per_formula_unit": 0.0, "dimensions_of_bonding": 3, "is_polar": false, "nearest_neighbours_Å": {"Ti–S": 2.37, "Al–Se": 2.39}, "neighbours": {"Al": "4 Se at 2.39 Å [AlSe₄ tetrahedron]", "Ti": "3 S at 2.37 Å, 3 Se at 2.71 Å and 3 Ti at 3.15 Å [TiS₃Se₃ octahedron, angles 78 to 96°]", "Se": "1 Al at 2.39 Å and 3 Ti at 2.71 Å", "S": "3 Ti at 2.37 Å"}, "lowest_mixture_of_other_formulas": [{"formula": "Ti2S3", "space_group": "Cc", "share_of_atoms": 0.385, "formation_energy_eV_per_atom": -1.641, "structure_is_by_analogy": true}, {"formula": "TiSe2", "space_group": "P-3m1", "share_of_atoms": 0.288, "formation_energy_eV_per_atom": -1.297, "structure_is_from": "the Materials Project"}, {"formula": "Al2Se3", "space_group": "Cc", "share_of_atoms": 0.192, "formation_energy_eV_per_atom": -1.006, "structure_is_from": "the Materials Project"}, {"formula": "Ti3S4", "space_group": "P6_3/m", "share_of_atoms": 0.135, "formation_energy_eV_per_atom": -1.663, "structure_is_by_analogy": true}], "energy_above_that_mixture_meV_per_atom": 12}, "notes_on_the_results": {"notes": ["Through its 4 Se, Al shares corners with 12 Ti. Through its 3 Se and 3 S, Ti shares edges with 6 Ti, and corners with 3 Al.", "The formation energy is relative to fcc Al, ω-Ti (lower in r²SCAN than its usual form), trigonal Se and orthorhombic S₈.", "Calculated moments can open a gap as narrow as this crystal's in one that is really a metal, as r²SCAN's do in TaSe₂, though a real gap may also be wider."]}, "run_times": {"relaxation_and_ground_state": ["The learned potential PET-MAD, first guess at the structure, which DFT may not use (13 atoms): 9 s on 4 vCPUs (AMD EPYC).", "r²SCAN single point, 7 runs (13 atoms): from 9 s (5×5×5 k-mesh, light settings) to 32 s (5×5×5 k-mesh, spin-polarised, light settings) on 4 vCPUs (AMD EPYC), summing to 2.2 min.", "r²SCAN single point, 4 runs (spin-polarised): from 10 s (13 atoms, 432 k-points) to 45 s (26 atoms, 216 k-points) on 16 vCPUs (AMD EPYC), summing to 87 s.", "r²SCAN relaxation (13 atoms, 5×5×5 k-mesh, spin-polarised, 5 steps): 11 s on 16 vCPUs (AMD EPYC).", "r²SCAN single point, 2 runs (26 atoms, 64 k-points, spin-polarised, light settings): 19 to 44 s each on 16 vCPUs (AMD EPYC).", "r²SCAN single point with band energies, 2 runs (26 atoms, 216 k-points, spin-polarised): 62 s (bands at 26 k-points) and 98 s (bands at 50 k-points) on 16 vCPUs (AMD EPYC).", "Together these used 95 vCPU-minutes."]}}